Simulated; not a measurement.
{"material": "amorphous La₀.₇Si₀.₃O₁N₀.₄₃ on GaN", "family": "amorphous insulators on GaN and silicon carbide", "design": {"channel": "GaN", "host": "La", "guest": "Si", "share": 0.3, "nitrogen": 0.3}, "what": "one periodic stack of amorphous La₀.₇Si₀.₃O₁N₀.₄₃ and GaN(0001), with two interfaces", "formula": "Ga120La31H18N141O50Si13", "method": "Quenched from the melt with the learned potential PET-MAD, and partly relaxed in r²SCAN with the channel's inner planes held. The barriers use this stack's line-up, HSE06 edges for the channel, and dielectric-dependent PBE0 edges for the vibrating glass. The channel is two mirrored halves, whose backs are capped with hydrogen and face each other across a gap.", "check_against_measurements": {"summary": "Barriers for holes were compared with 18 photoemission values from three groups, mostly of simple oxides on GaN. A change of insulator within one group's values was 0.63 eV off, against 1.03 eV for predicting no change, but among the metal oxides alone it was hardly better than predicting no change. Barriers for electrons failed the same check (1.6 eV off, no better than no change), and oxynitrides, the interface's own dipole and the other properties are unchecked.", "properties": {"barrier for holes": {"bar": "missed, with an error in a change of 0.63 eV, where 0.5 was allowed and predicting no change gives 1.03", "least_change_taken_as_resolved": "0.65 eV"}}, "failed": {"barrier for electrons": "an error in a change of 1.63 eV, against a bar of 0.50 and 1.60 for predicting no change"}}, "known_limit": "Against 12 measured cases on GaN and SiC, ten of this method's conduction edges were within about 0.8 eV, as often high as low. MgO's was about 3 eV too low, and that of an oxide of Al and Ti 1.5 eV too high. So a change in the barrier for electrons between insulators was no better than predicting none.", "caveats": ["By our own rule, a cell is partly crystallised if its cations' strongest Bragg peak is over half a perfect crystal's. Glassy ones have 0.15 to 0.4 of it, and some lie between.", "The hybrid's gaps of these glasses can miss those of real films by about 2 eV either way. Silica's is 9.9 eV against a measured 8.9 (Afanas'ev and Stesmans, 2000), and MgO's barriers on GaN are 2.3 eV for holes and 0.1 for electrons, against a measured 1.2 and 2.8 (Supardan and colleagues, 2019)."], "against_photoemission": "This very pair wasn't compared. In the check's La₂O₃ on GaN, the barrier for holes is 0.97 eV below one group's measured value. Nitrogen moves the valence edge, and this design may miss by another amount.", "quench_ps": 13.8, "partly_crystallised": false, "strongest_bragg_peak_of_the_cations": 0.336, "barriers_ev": {"electrons": 1.159, "holes": -0.224}, "r2scan_gap_at_one_k_point_ev": 1.245, "largest_force_left_ev_angstrom": 0.355, "structure_from_learned_potential": {"lattice_angstrom": [[9.567, 5.524, 0.0], [-9.567, 5.524, 0.0], [0.0, 0.0, 48.039]], "sites_fractional": [["Ga", 0.0076, 0.5259, 0.5844], ["Ga", 0.1518, 0.8075, 0.5864], ["Ga", 0.9961, 0.9922, 0.5862], ["Ga", 0.1638, 0.3309, 0.586], ["Ga", 0.3346, 0.6618, 0.5832], ["Ga", 0.3265, 0.1601, 0.5851], ["Ga", 0.503, 0.4906, 0.5742], ["Ga", 0.662, 0.827, 0.5821], ["Ga", 0.4938, 0.9897, 0.5858], ["Ga", 0.675, 0.3283, 0.5879], ["Ga", 0.8167, 0.6499, 0.587], ["Ga", 0.8332, 0.1684, 0.5762], ["N", 0.1764, 0.6651, 0.5673], ["N", 0.3232, 0.9881, 0.5735], ["N", 0.1601, 0.1624, 0.5716], ["N", 0.3331, 0.4913, 0.5705], ["N", 0.4984, 0.8304, 0.5699], ["N", 0.5024, 0.3219, 0.5711], ["N", 0.6644, 0.664, 0.5683], ["N", 0.8325, 0.9984, 0.5712], ["N", 0.6602, 0.1582, 0.5708], ["N", 0.8304, 0.4953, 0.5704], ["N", 0.9903, 0.8224, 0.5727], ["N", 0.9997, 0.3413, 0.5724], ["Ga", 0.1677, 0.6672, 0.5285], ["Ga", 0.331, 0.9968, 0.5315], ["Ga", 0.1656, 0.1659, 0.5308], ["Ga", 0.3312, 0.4996, 0.5292], ["Ga", 0.4991, 0.8334, 0.5298], ["Ga", 0.5005, 0.3286, 0.5294], ["Ga", 0.6693, 0.6683, 0.5283], ["Ga", 0.8341, 0.9983, 0.5293], ["Ga", 0.6634, 0.1658, 0.5296], ["Ga", 0.8328, 0.4997, 0.5304], ["Ga", 0.9989, 0.8313, 0.5314], ["Ga", 0.0025, 0.3376, 0.5299], ["N", 0.0, 0.5, 0.5167], ["N", 0.1667, 0.8333, 0.5167], ["N", 0.0, 0.0, 0.5167], ["N", 0.1667, 0.3333, 0.5167], ["N", 0.3333, 0.6667, 0.5167], ["N", 0.3333, 0.1667, 0.5167], ["N", 0.5, 0.5, 0.5167], ["N", 0.6667, 0.8333, 0.5167], ["N", 0.5, 0.0, 0.5167], ["N", 0.6667, 0.3333, 0.5167], ["N", 0.8333, 0.6667, 0.5167], ["N", 0.8333, 0.1667, 0.5167], ["Ga", 0.0, 0.5, 0.4759], ["Ga", 0.1667, 0.8333, 0.4759], ["Ga", 0.0, 0.0, 0.4759], ["Ga", 0.1667, 0.3333, 0.4759], ["Ga", 0.3333, 0.6667, 0.4759], ["Ga", 0.3333, 0.1667, 0.4759], ["Ga", 0.5, 0.5, 0.4759], ["Ga", 0.6667, 0.8333, 0.4759], ["Ga", 0.5, 0.0, 0.4759], ["Ga", 0.6667, 0.3333, 0.4759], ["Ga", 0.8333, 0.6667, 0.4759], ["Ga", 0.8333, 0.1667, 0.4759], ["N", 0.1667, 0.6667, 0.4626], ["N", 0.3333, 1.0, 0.4626], ["N", 0.1667, 0.1667, 0.4626], ["N", 0.3333, 0.5, 0.4626], ["N", 0.5, 0.8333, 0.4626], ["N", 0.5, 0.3333, 0.4626], ["N", 0.6667, 0.6667, 0.4626], ["N", 0.8333, 1.0, 0.4626], ["N", 0.6667, 0.1667, 0.4626], ["N", 0.8333, 0.5, 0.4626], ["N", 0.0, 0.8333, 0.4626], ["N", 1.0, 0.3333, 0.4626], ["Ga", 0.1667, 0.6667, 0.4219], ["Ga", 0.3333, 1.0, 0.4219], ["Ga", 0.1667, 0.1667, 0.4219], ["Ga", 0.3333, 0.5, 0.4219], ["Ga", 0.5, 0.8333, 0.4219], ["Ga", 0.5, 0.3333, 0.4219], ["Ga", 0.6667, 0.6667, 0.4219], ["Ga", 0.8333, 1.0, 0.4219], ["Ga", 0.6667, 0.1667, 0.4219], ["Ga", 0.8333, 0.5, 0.4219], ["Ga", 0.0, 0.8333, 0.4219], ["Ga", 1.0, 0.3333, 0.4219], ["N", 0.0, 0.5, 0.4085], ["N", 0.1667, 0.8333, 0.4085], ["N", 0.0, 0.0, 0.4085], ["N", 0.1667, 0.3333, 0.4085], ["N", 0.3333, 0.6667, 0.4085], ["N", 0.3333, 0.1667, 0.4085], ["N", 0.5, 0.5, 0.4085], ["N", 0.6667, 0.8333, 0.4085], ["N", 0.5, 0.0, 0.4085], ["N", 0.6667, 0.3333, 0.4085], ["N", 0.8333, 0.6667, 0.4085], ["N", 0.8333, 0.1667, 0.4085], ["Ga", 0.0, 0.5, 0.3678], ["Ga", 0.1667, 0.8333, 0.3678], ["Ga", 0.0, 0.0, 0.3678], ["Ga", 0.1667, 0.3333, 0.3678], ["Ga", 0.3333, 0.6667, 0.3678], ["Ga", 0.3333, 0.1667, 0.3678], ["Ga", 0.5, 0.5, 0.3678], ["Ga", 0.6667, 0.8333, 0.3678], ["Ga", 0.5, 0.0, 0.3678], ["Ga", 0.6667, 0.3333, 0.3678], ["Ga", 0.8333, 0.6667, 0.3678], ["Ga", 0.8333, 0.1667, 0.3678], ["N", 0.1667, 0.6667, 0.3545], ["N", 0.3333, 1.0, 0.3545], ["N", 0.1667, 0.1667, 0.3545], ["N", 0.3333, 0.5, 0.3545], ["N", 0.5, 0.8333, 0.3545], ["N", 0.5, 0.3333, 0.3545], ["N", 0.6667, 0.6667, 0.3545], ["N", 0.8333, 1.0, 0.3545], ["N", 0.6667, 0.1667, 0.3545], ["N", 0.8333, 0.5, 0.3545], ["N", 0.0, 0.8333, 0.3545], ["N", 1.0, 0.3333, 0.3545], ["H", 0.3333, 1.0, 0.3332], ["H", 0.1667, 0.1667, 0.3332], ["H", 0.3333, 0.5, 0.3332], ["H", 0.5, 0.8333, 0.3332], ["H", 0.6667, 0.6667, 0.3332], ["H", 0.6667, 0.1667, 0.3332], ["H", 0.8333, 0.5, 0.3332], ["H", 0.0, 0.8333, 0.3332], ["H", 1.0, 0.3333, 0.3332], ["Ga", 0.0056, 0.5042, 0.0089], ["Ga", 0.1683, 0.8351, 0.0016], ["Ga", 0.0046, 0.0017, 0.0016], ["Ga", 0.1741, 0.3261, 0.9995], ["Ga", 0.3356, 0.6556, 0.9956], ["Ga", 0.3346, 0.1625, 0.0006], ["Ga", 0.5006, 0.4903, 0.9993], ["Ga", 0.6664, 0.832, 0.9991], ["Ga", 0.5116, 0.007, 0.9987], ["Ga", 0.678, 0.3409, 0.001], ["Ga", 0.8365, 0.672, 0.9996], ["Ga", 0.8447, 0.1799, 0.9992], ["N", 0.1752, 0.6699, 0.0131], ["N", 0.3401, 0.9971, 0.0132], ["N", 0.1692, 0.162, 0.0156], ["N", 0.3371, 0.4954, 0.0131], ["N", 0.499, 0.8317, 0.0116], ["N", 0.5058, 0.3288, 0.0137], ["N", 0.6669, 0.665, 0.0125], ["N", 0.836, 0.0042, 0.0114], ["N", 0.6754, 0.1727, 0.0132], ["N", 0.8397, 0.5076, 0.0147], ["N", 0.0015, 0.8344, 0.0143], ["N", 0.0103, 0.3388, 0.0142], ["Ga", 0.1711, 0.6696, 0.0547], ["Ga", 0.3352, 0.0005, 0.0539], ["Ga", 0.1672, 0.1663, 0.055], ["Ga", 0.3339, 0.4998, 0.0534], ["Ga", 0.4993, 0.8329, 0.0528], ["Ga", 0.5001, 0.3329, 0.0541], ["Ga", 0.666, 0.6663, 0.0535], ["Ga", 0.8332, 0.0002, 0.0534], ["Ga", 0.6672, 0.1669, 0.0539], ["Ga", 0.832, 0.5009, 0.0555], ["Ga", 0.9999, 0.8335, 0.0546], ["Ga", 0.0014, 0.3315, 0.0551], ["N", 0.0, 0.5, 0.0674], ["N", 0.1667, 0.8333, 0.0674], ["N", 0.0, 0.0, 0.0674], ["N", 0.1667, 0.3333, 0.0674], ["N", 0.3333, 0.6667, 0.0674], ["N", 0.3333, 0.1667, 0.0674], ["N", 0.5, 0.5, 0.0674], ["N", 0.6667, 0.8333, 0.0674], ["N", 0.5, 0.0, 0.0674], ["N", 0.6667, 0.3333, 0.0674], ["N", 0.8333, 0.6667, 0.0674], ["N", 0.8333, 0.1667, 0.0674], ["Ga", 0.0, 0.5, 0.1081], ["Ga", 0.1667, 0.8333, 0.1081], ["Ga", 0.0, 0.0, 0.1081], ["Ga", 0.1667, 0.3333, 0.1081], ["Ga", 0.3333, 0.6667, 0.1081], ["Ga", 0.3333, 0.1667, 0.1081], ["Ga", 0.5, 0.5, 0.1081], ["Ga", 0.6667, 0.8333, 0.1081], ["Ga", 0.5, 0.0, 0.1081], ["Ga", 0.6667, 0.3333, 0.1081], ["Ga", 0.8333, 0.6667, 0.1081], ["Ga", 0.8333, 0.1667, 0.1081], ["N", 0.1667, 0.6667, 0.1215], ["N", 0.3333, 1.0, 0.1215], ["N", 0.1667, 0.1667, 0.1215], ["N", 0.3333, 0.5, 0.1215], ["N", 0.5, 0.8333, 0.1215], ["N", 0.5, 0.3333, 0.1215], ["N", 0.6667, 0.6667, 0.1215], ["N", 0.8333, 1.0, 0.1215], ["N", 0.6667, 0.1667, 0.1215], ["N", 0.8333, 0.5, 0.1215], ["N", 0.0, 0.8333, 0.1215], ["N", 1.0, 0.3333, 0.1215], ["Ga", 0.1667, 0.6667, 0.1622], ["Ga", 0.3333, 1.0, 0.1622], ["Ga", 0.1667, 0.1667, 0.1622], ["Ga", 0.3333, 0.5, 0.1622], ["Ga", 0.5, 0.8333, 0.1622], ["Ga", 0.5, 0.3333, 0.1622], ["Ga", 0.6667, 0.6667, 0.1622], ["Ga", 0.8333, 1.0, 0.1622], ["Ga", 0.6667, 0.1667, 0.1622], ["Ga", 0.8333, 0.5, 0.1622], ["Ga", 0.0, 0.8333, 0.1622], ["Ga", 1.0, 0.3333, 0.1622], ["N", 0.0, 0.5, 0.1755], ["N", 0.1667, 0.8333, 0.1755], ["N", 0.0, 0.0, 0.1755], ["N", 0.1667, 0.3333, 0.1755], ["N", 0.3333, 0.6667, 0.1755], ["N", 0.3333, 0.1667, 0.1755], ["N", 0.5, 0.5, 0.1755], ["N", 0.6667, 0.8333, 0.1755], ["N", 0.5, 0.0, 0.1755], ["N", 0.6667, 0.3333, 0.1755], ["N", 0.8333, 0.6667, 0.1755], ["N", 0.8333, 0.1667, 0.1755], ["Ga", 0.0, 0.5, 0.2163], ["Ga", 0.1667, 0.8333, 0.2163], ["Ga", 0.0, 0.0, 0.2163], ["Ga", 0.1667, 0.3333, 0.2163], ["Ga", 0.3333, 0.6667, 0.2163], ["Ga", 0.3333, 0.1667, 0.2163], ["Ga", 0.5, 0.5, 0.2163], ["Ga", 0.6667, 0.8333, 0.2163], ["Ga", 0.5, 0.0, 0.2163], ["Ga", 0.6667, 0.3333, 0.2163], ["Ga", 0.8333, 0.6667, 0.2163], ["Ga", 0.8333, 0.1667, 0.2163], ["N", 0.1667, 0.6667, 0.2296], ["N", 0.3333, 1.0, 0.2296], ["N", 0.1667, 0.1667, 0.2296], ["N", 0.3333, 0.5, 0.2296], ["N", 0.5, 0.8333, 0.2296], ["N", 0.5, 0.3333, 0.2296], ["N", 0.6667, 0.6667, 0.2296], ["N", 0.8333, 1.0, 0.2296], ["N", 0.6667, 0.1667, 0.2296], ["N", 0.8333, 0.5, 0.2296], ["N", 0.0, 0.8333, 0.2296], ["N", 1.0, 0.3333, 0.2296], ["H", 0.3333, 1.0, 0.2508], ["H", 0.1667, 0.1667, 0.2508], ["H", 0.3333, 0.5, 0.2508], ["H", 0.5, 0.8333, 0.2508], ["H", 0.6667, 0.6667, 0.2508], ["H", 0.6667, 0.1667, 0.2508], ["H", 0.8333, 0.5, 0.2508], ["H", 0.0, 0.8333, 0.2508], ["H", 1.0, 0.3333, 0.2508], ["Si", 0.1713, 0.151, 0.9498], ["Si", 0.6913, 0.9805, 0.874], ["O", 0.9161, 0.1867, 0.6648], ["O", 0.7061, 0.6901, 0.7829], ["La", 0.5399, 0.6282, 0.9335], ["O", 0.9792, 0.9809, 0.6245], ["O", 0.8529, 0.5812, 0.7523], ["O", 0.2055, 0.1986, 0.7857], ["La", 0.0949, 0.4277, 0.9393], ["La", 0.5919, 0.4635, 0.7527], ["La", 0.9785, 0.3235, 0.8515], ["O", 0.0921, 0.7533, 0.7943], ["Si", 0.0315, 0.1033, 0.7909], ["La", 0.2582, 0.0126, 0.7977], ["La", 0.8896, 0.1158, 0.7115], ["N", 0.4749, 0.2726, 0.7145], ["N", 0.519, 0.7301, 0.6788], ["N", 0.3176, 0.7652, 0.8932], ["Si", 0.6598, 0.7246, 0.6961], ["O", 0.5677, 0.9153, 0.8503], ["O", 0.3387, 0.3847, 0.6873], ["O", 0.4044, 0.5075, 0.7567], ["O", 0.0638, 0.5074, 0.8073], ["O", 0.0734, 0.0879, 0.6988], ["La", 0.5036, 0.5849, 0.6387], ["O", 0.7733, 0.2523, 0.7315], ["N", 0.3087, 0.1424, 0.9625], ["N", 0.3153, 0.6251, 0.9567], ["Si", 0.007, 0.8275, 0.9477], ["N", 0.0324, 0.8426, 0.9124], ["Si", 0.8117, 0.5303, 0.9433], ["O", 0.2366, 0.7424, 0.8367], ["La", 0.274, 0.5292, 0.713], ["O", 0.6671, 0.8373, 0.7218], ["O", 0.3251, 0.0161, 0.9117], ["N", 0.5508, 0.3949, 0.659], ["N", 0.5871, 0.0105, 0.6899], ["N", 0.1401, 0.2723, 0.9624], ["N", 0.1687, 0.1446, 0.914], ["La", 0.8667, 0.5524, 0.8101], ["O", 0.4865, 0.2602, 0.8836], ["Si", 0.4991, 0.4027, 0.6917], ["La", 0.4272, 0.0101, 0.8685], ["La", 0.4104, 0.67, 0.8624], ["N", 0.1237, 0.5585, 0.6833], ["N", 0.5889, 0.4398, 0.8104], ["O", 0.0861, 0.3265, 0.7325], ["Si", 0.1791, 0.6773, 0.806], ["O", 0.6995, 0.5081, 0.9185], ["O", 0.1771, 0.0052, 0.868], ["Si", 0.5359, 0.8526, 0.7032], ["La", 0.2554, 0.4377, 0.7958], ["O", 0.0212, 0.9708, 0.8091], ["O", 0.4958, 0.6326, 0.8152], ["La", 0.5347, 0.7794, 0.7708], ["O", 0.503, 0.9828, 0.6245], ["N", 0.6125, 0.5641, 0.7072], ["O", 0.7217, 0.3893, 0.9629], ["O", 0.3257, 0.1816, 0.6226], ["La", 0.2243, 0.1958, 0.7326], ["Si", 0.1735, 0.9996, 0.9029], ["La", 0.9074, 0.4858, 0.7121], ["La", 0.6667, 0.4752, 0.8718], ["O", 0.0933, 0.4428, 0.8905], ["N", 0.7344, 0.5945, 0.623], ["O", 0.4652, 0.5122, 0.8869], ["O", 0.1483, 0.3404, 0.6236], ["O", 0.3444, 0.647, 0.6209], ["N", 0.0672, 0.6617, 0.6176], ["Si", 0.565, 0.276, 0.8059], ["La", 0.3434, 0.8405, 0.9396], ["O", 0.8634, 0.2251, 0.9617], ["O", 0.6101, 0.0114, 0.7686], ["N", 0.8475, 0.5159, 0.6684], ["N", 0.7078, 0.3146, 0.6261], ["N", 0.8559, 0.6854, 0.9599], ["Si", 0.6344, 0.615, 0.8138], ["La", 0.5031, 0.2437, 0.9363], ["O", 0.4141, 0.7954, 0.7268], ["O", 0.2334, 0.4137, 0.8434], ["O", 0.8015, 0.8196, 0.6788], ["O", 0.6597, 0.8351, 0.9604], ["La", 0.8205, 0.1981, 0.7755], ["N", 0.8586, 0.079, 0.8631], ["La", 0.9867, 0.4174, 0.6453], ["O", 0.6816, 0.8473, 0.8922], ["La", 0.9548, 0.7713, 0.6496], ["O", 0.5042, 0.4606, 0.9617], ["O", 0.0024, 0.2171, 0.807], ["O", 0.885, 0.4906, 0.8556], ["La", 0.9458, 0.8251, 0.7596], ["O", 0.4959, 0.2176, 0.7749], ["La", 0.7499, 0.0376, 0.9364], ["La", 0.2782, 0.7618, 0.6524], ["O", 0.6507, 0.8059, 0.6198], ["O", 0.2163, 0.9267, 0.6584], ["La", 0.2928, 0.289, 0.8741], ["O", 0.9498, 0.5361, 0.9299], ["N", 0.9342, 0.043, 0.7616], ["O", 0.5415, 0.0376, 0.9595], ["O", 0.6396, 0.0663, 0.8953], ["La", 0.9122, 0.9022, 0.8602], ["La", 0.0792, 0.6529, 0.8858], ["La", 0.5185, 0.095, 0.7319], ["O", 0.0189, 0.9803, 0.9603], ["La", 0.1414, 0.1681, 0.652], ["O", 0.7241, 0.2967, 0.807], ["La", 0.4635, 0.1411, 0.652], ["La", 0.7068, 0.9892, 0.6468], ["N", 0.7589, 0.6805, 0.8389], ["Si", 0.7148, 0.4561, 0.6441], ["O", 0.1387, 0.82, 0.9628], ["O", 0.1888, 0.9791, 0.7528], ["O", 0.4561, 0.1555, 0.827], ["O", 0.3008, 0.6891, 0.7857]]}, "structure_after_r2scan": {"lattice_angstrom": [[9.567, 5.524, 0.0], [-9.567, 5.524, 0.0], [0.0, 0.0, 48.039]], "sites_fractional": [["Ga", 0.0064, 0.5287, 0.5842], ["Ga", 0.1498, 0.8104, 0.5864], ["Ga", 0.9947, 0.995, 0.5861], ["Ga", 0.1638, 0.3332, 0.5862], ["Ga", 0.3332, 0.6644, 0.5832], ["Ga", 0.3245, 0.1621, 0.5855], ["Ga", 0.5075, 0.4946, 0.5763], ["Ga", 0.6609, 0.8295, 0.5821], ["Ga", 0.4924, 0.9926, 0.5855], ["Ga", 0.6729, 0.3302, 0.588], ["Ga", 0.8158, 0.6521, 0.5868], ["Ga", 0.8333, 0.1714, 0.5765], ["N", 0.1754, 0.6677, 0.5673], ["N", 0.3218, 0.9907, 0.5732], ["N", 0.1591, 0.1646, 0.5714], ["N", 0.3354, 0.4943, 0.5711], ["N", 0.4969, 0.8327, 0.5697], ["N", 0.5009, 0.3235, 0.5712], ["N", 0.6652, 0.6681, 0.568], ["N", 0.8314, 0.0009, 0.5708], ["N", 0.6602, 0.1609, 0.5708], ["N", 0.8288, 0.4966, 0.5703], ["N", 0.9891, 0.8253, 0.5724], ["N", 0.0, 0.3442, 0.5722], ["Ga", 0.1678, 0.6676, 0.5286], ["Ga", 0.3304, 0.9972, 0.5317], ["Ga", 0.1655, 0.1662, 0.531], ["Ga", 0.3322, 0.4996, 0.5298], ["Ga", 0.499, 0.8337, 0.5299], ["Ga", 0.5003, 0.3295, 0.53], ["Ga", 0.6688, 0.6682, 0.5285], ["Ga", 0.8339, 0.9986, 0.5296], ["Ga", 0.6633, 0.166, 0.5299], ["Ga", 0.8325, 0.4998, 0.5305], ["Ga", 0.9985, 0.8316, 0.5315], ["Ga", 0.0026, 0.338, 0.5302], ["N", 0.0, 0.5, 0.5167], ["N", 0.1667, 0.8333, 0.5167], ["N", 0.0, 0.0, 0.5167], ["N", 0.1667, 0.3333, 0.5167], ["N", 0.3333, 0.6667, 0.5167], ["N", 0.3333, 0.1667, 0.5167], ["N", 0.5, 0.5, 0.5167], ["N", 0.6667, 0.8333, 0.5167], ["N", 0.5, 0.0, 0.5167], ["N", 0.6667, 0.3333, 0.5167], ["N", 0.8333, 0.6667, 0.5167], ["N", 0.8333, 0.1667, 0.5167], ["Ga", 0.0, 0.5, 0.4759], ["Ga", 0.1667, 0.8333, 0.4759], ["Ga", 0.0, 0.0, 0.4759], ["Ga", 0.1667, 0.3333, 0.4759], ["Ga", 0.3333, 0.6667, 0.4759], ["Ga", 0.3333, 0.1667, 0.4759], ["Ga", 0.5, 0.5, 0.4759], ["Ga", 0.6667, 0.8333, 0.4759], ["Ga", 0.5, 0.0, 0.4759], ["Ga", 0.6667, 0.3333, 0.4759], ["Ga", 0.8333, 0.6667, 0.4759], ["Ga", 0.8333, 0.1667, 0.4759], ["N", 0.1667, 0.6667, 0.4626], ["N", 0.3333, 1.0, 0.4626], ["N", 0.1667, 0.1667, 0.4626], ["N", 0.3333, 0.5, 0.4626], ["N", 0.5, 0.8333, 0.4626], ["N", 0.5, 0.3333, 0.4626], ["N", 0.6667, 0.6667, 0.4626], ["N", 0.8333, 1.0, 0.4626], ["N", 0.6667, 0.1667, 0.4626], ["N", 0.8333, 0.5, 0.4626], ["N", 0.0, 0.8333, 0.4626], ["N", 1.0, 0.3333, 0.4626], ["Ga", 0.1667, 0.6667, 0.4219], ["Ga", 0.3333, 1.0, 0.4219], ["Ga", 0.1667, 0.1667, 0.4219], ["Ga", 0.3333, 0.5, 0.4219], ["Ga", 0.5, 0.8333, 0.4219], ["Ga", 0.5, 0.3333, 0.4219], ["Ga", 0.6667, 0.6667, 0.4219], ["Ga", 0.8333, 1.0, 0.4219], ["Ga", 0.6667, 0.1667, 0.4219], ["Ga", 0.8333, 0.5, 0.4219], ["Ga", 0.0, 0.8333, 0.4219], ["Ga", 1.0, 0.3333, 0.4219], ["N", 0.0, 0.5, 0.4085], ["N", 0.1667, 0.8333, 0.4085], ["N", 0.0, 0.0, 0.4085], ["N", 0.1667, 0.3333, 0.4085], ["N", 0.3333, 0.6667, 0.4085], ["N", 0.3333, 0.1667, 0.4085], ["N", 0.5, 0.5, 0.4085], ["N", 0.6667, 0.8333, 0.4085], ["N", 0.5, 0.0, 0.4085], ["N", 0.6667, 0.3333, 0.4085], ["N", 0.8333, 0.6667, 0.4085], ["N", 0.8333, 0.1667, 0.4085], ["Ga", 0.0, 0.5, 0.3678], ["Ga", 0.1667, 0.8333, 0.3678], ["Ga", 0.0, 0.0, 0.3678], ["Ga", 0.1667, 0.3333, 0.3678], ["Ga", 0.3333, 0.6667, 0.3678], ["Ga", 0.3333, 0.1667, 0.3678], ["Ga", 0.5, 0.5, 0.3678], ["Ga", 0.6667, 0.8333, 0.3678], ["Ga", 0.5, 0.0, 0.3678], ["Ga", 0.6667, 0.3333, 0.3678], ["Ga", 0.8333, 0.6667, 0.3678], ["Ga", 0.8333, 0.1667, 0.3678], ["N", 0.1667, 0.6667, 0.3545], ["N", 0.3333, 1.0, 0.3545], ["N", 0.1667, 0.1667, 0.3545], ["N", 0.3333, 0.5, 0.3545], ["N", 0.5, 0.8333, 0.3545], ["N", 0.5, 0.3333, 0.3545], ["N", 0.6667, 0.6667, 0.3545], ["N", 0.8333, 1.0, 0.3545], ["N", 0.6667, 0.1667, 0.3545], ["N", 0.8333, 0.5, 0.3545], ["N", 0.0, 0.8333, 0.3545], ["N", 1.0, 0.3333, 0.3545], ["H", 0.3333, 1.0, 0.3332], ["H", 0.1667, 0.1667, 0.3332], ["H", 0.3333, 0.5, 0.3332], ["H", 0.5, 0.8333, 0.3332], ["H", 0.6667, 0.6667, 0.3332], ["H", 0.6667, 0.1667, 0.3332], ["H", 0.8333, 0.5, 0.3332], ["H", 0.0, 0.8333, 0.3332], ["H", 1.0, 0.3333, 0.3332], ["Ga", 0.0036, 0.5049, 0.0086], ["Ga", 0.1659, 0.8356, 0.0016], ["Ga", 0.0029, 0.0027, 0.0021], ["Ga", 0.1725, 0.3282, 0.0006], ["Ga", 0.3364, 0.6611, 0.9949], ["Ga", 0.3329, 0.1637, 0.0], ["Ga", 0.4986, 0.4923, 0.9988], ["Ga", 0.667, 0.8361, 0.9991], ["Ga", 0.5074, 0.0061, 0.9984], ["Ga", 0.6745, 0.3402, 0.0005], ["Ga", 0.8339, 0.6726, 0.9998], ["Ga", 0.8435, 0.1805, 0.9992], ["N", 0.1733, 0.6709, 0.013], ["N", 0.3376, 0.9981, 0.0132], ["N", 0.1685, 0.1629, 0.0159], ["N", 0.3363, 0.4992, 0.013], ["N", 0.4993, 0.8343, 0.0119], ["N", 0.5039, 0.3307, 0.0135], ["N", 0.665, 0.667, 0.0126], ["N", 0.8358, 0.0064, 0.0122], ["N", 0.6726, 0.1726, 0.013], ["N", 0.837, 0.5071, 0.0144], ["N", 0.9995, 0.8348, 0.0147], ["N", 0.008, 0.3398, 0.0147], ["Ga", 0.171, 0.6697, 0.0544], ["Ga", 0.335, 0.0007, 0.0537], ["Ga", 0.1673, 0.1663, 0.0551], ["Ga", 0.3342, 0.5007, 0.0532], ["Ga", 0.4991, 0.8332, 0.0527], ["Ga", 0.4998, 0.3331, 0.0538], ["Ga", 0.6654, 0.6665, 0.0533], ["Ga", 0.8331, 0.0005, 0.0535], ["Ga", 0.6667, 0.1669, 0.0536], ["Ga", 0.8316, 0.5009, 0.0552], ["Ga", 0.9996, 0.8335, 0.0546], ["Ga", 0.0011, 0.3319, 0.0551], ["N", 0.0, 0.5, 0.0674], ["N", 0.1667, 0.8333, 0.0674], ["N", 0.0, 0.0, 0.0674], ["N", 0.1667, 0.3333, 0.0674], ["N", 0.3333, 0.6667, 0.0674], ["N", 0.3333, 0.1667, 0.0674], ["N", 0.5, 0.5, 0.0674], ["N", 0.6667, 0.8333, 0.0674], ["N", 0.5, 0.0, 0.0674], ["N", 0.6667, 0.3333, 0.0674], ["N", 0.8333, 0.6667, 0.0674], ["N", 0.8333, 0.1667, 0.0674], ["Ga", 0.0, 0.5, 0.1081], ["Ga", 0.1667, 0.8333, 0.1081], ["Ga", 0.0, 0.0, 0.1081], ["Ga", 0.1667, 0.3333, 0.1081], ["Ga", 0.3333, 0.6667, 0.1081], ["Ga", 0.3333, 0.1667, 0.1081], ["Ga", 0.5, 0.5, 0.1081], ["Ga", 0.6667, 0.8333, 0.1081], ["Ga", 0.5, 0.0, 0.1081], ["Ga", 0.6667, 0.3333, 0.1081], ["Ga", 0.8333, 0.6667, 0.1081], ["Ga", 0.8333, 0.1667, 0.1081], ["N", 0.1667, 0.6667, 0.1215], ["N", 0.3333, 1.0, 0.1215], ["N", 0.1667, 0.1667, 0.1215], ["N", 0.3333, 0.5, 0.1215], ["N", 0.5, 0.8333, 0.1215], ["N", 0.5, 0.3333, 0.1215], ["N", 0.6667, 0.6667, 0.1215], ["N", 0.8333, 1.0, 0.1215], ["N", 0.6667, 0.1667, 0.1215], ["N", 0.8333, 0.5, 0.1215], ["N", 0.0, 0.8333, 0.1215], ["N", 1.0, 0.3333, 0.1215], ["Ga", 0.1667, 0.6667, 0.1622], ["Ga", 0.3333, 1.0, 0.1622], ["Ga", 0.1667, 0.1667, 0.1622], ["Ga", 0.3333, 0.5, 0.1622], ["Ga", 0.5, 0.8333, 0.1622], ["Ga", 0.5, 0.3333, 0.1622], ["Ga", 0.6667, 0.6667, 0.1622], ["Ga", 0.8333, 1.0, 0.1622], ["Ga", 0.6667, 0.1667, 0.1622], ["Ga", 0.8333, 0.5, 0.1622], ["Ga", 0.0, 0.8333, 0.1622], ["Ga", 1.0, 0.3333, 0.1622], ["N", 0.0, 0.5, 0.1755], ["N", 0.1667, 0.8333, 0.1755], ["N", 0.0, 0.0, 0.1755], ["N", 0.1667, 0.3333, 0.1755], ["N", 0.3333, 0.6667, 0.1755], ["N", 0.3333, 0.1667, 0.1755], ["N", 0.5, 0.5, 0.1755], ["N", 0.6667, 0.8333, 0.1755], ["N", 0.5, 0.0, 0.1755], ["N", 0.6667, 0.3333, 0.1755], ["N", 0.8333, 0.6667, 0.1755], ["N", 0.8333, 0.1667, 0.1755], ["Ga", 0.0, 0.5, 0.2163], ["Ga", 0.1667, 0.8333, 0.2163], ["Ga", 0.0, 0.0, 0.2163], ["Ga", 0.1667, 0.3333, 0.2163], ["Ga", 0.3333, 0.6667, 0.2163], ["Ga", 0.3333, 0.1667, 0.2163], ["Ga", 0.5, 0.5, 0.2163], ["Ga", 0.6667, 0.8333, 0.2163], ["Ga", 0.5, 0.0, 0.2163], ["Ga", 0.6667, 0.3333, 0.2163], ["Ga", 0.8333, 0.6667, 0.2163], ["Ga", 0.8333, 0.1667, 0.2163], ["N", 0.1667, 0.6667, 0.2296], ["N", 0.3333, 1.0, 0.2296], ["N", 0.1667, 0.1667, 0.2296], ["N", 0.3333, 0.5, 0.2296], ["N", 0.5, 0.8333, 0.2296], ["N", 0.5, 0.3333, 0.2296], ["N", 0.6667, 0.6667, 0.2296], ["N", 0.8333, 1.0, 0.2296], ["N", 0.6667, 0.1667, 0.2296], ["N", 0.8333, 0.5, 0.2296], ["N", 0.0, 0.8333, 0.2296], ["N", 1.0, 0.3333, 0.2296], ["H", 0.3333, 1.0, 0.2508], ["H", 0.1667, 0.1667, 0.2508], ["H", 0.3333, 0.5, 0.2508], ["H", 0.5, 0.8333, 0.2508], ["H", 0.6667, 0.6667, 0.2508], ["H", 0.6667, 0.1667, 0.2508], ["H", 0.8333, 0.5, 0.2508], ["H", 0.0, 0.8333, 0.2508], ["H", 1.0, 0.3333, 0.2508], ["Si", 0.1634, 0.1522, 0.9507], ["Si", 0.6703, 0.9984, 0.8748], ["O", 0.9088, 0.1929, 0.6641], ["O", 0.6979, 0.7158, 0.7815], ["La", 0.5384, 0.6433, 0.9344], ["O", 0.9724, 0.9837, 0.624], ["O", 0.8422, 0.6107, 0.7471], ["O", 0.1892, 0.2275, 0.7849], ["La", 0.0919, 0.4268, 0.94], ["La", 0.5864, 0.4868, 0.7516], ["La", 0.9596, 0.3369, 0.8519], ["O", 0.0707, 0.7734, 0.7904], ["Si", 0.017, 0.13, 0.7904], ["La", 0.2487, 0.0412, 0.7985], ["La", 0.8814, 0.1374, 0.7122], ["N", 0.4597, 0.2885, 0.7144], ["N", 0.5076, 0.7542, 0.6768], ["N", 0.2875, 0.7693, 0.8886], ["Si", 0.6426, 0.7409, 0.6945], ["O", 0.5543, 0.9351, 0.8498], ["O", 0.3244, 0.3936, 0.6841], ["O", 0.3895, 0.5236, 0.7563], ["O", 0.0814, 0.5711, 0.8174], ["O", 0.0605, 0.0971, 0.7008], ["La", 0.4914, 0.5896, 0.6393], ["O", 0.7585, 0.2688, 0.7332], ["N", 0.3047, 0.1458, 0.9621], ["N", 0.3196, 0.64, 0.9557], ["Si", 0.0005, 0.8293, 0.9485], ["N", 0.0257, 0.8453, 0.9135], ["Si", 0.8037, 0.5316, 0.9439], ["O", 0.2731, 0.8565, 0.8251], ["La", 0.2706, 0.546, 0.7118], ["O", 0.6538, 0.856, 0.72], ["O", 0.3119, 0.0256, 0.9099], ["N", 0.5436, 0.4018, 0.6587], ["N", 0.5715, 0.0317, 0.6889], ["N", 0.1363, 0.2752, 0.9639], ["N", 0.15, 0.1462, 0.9154], ["La", 0.8624, 0.579, 0.8122], ["O", 0.4612, 0.2779, 0.8844], ["Si", 0.4841, 0.4129, 0.6905], ["La", 0.4017, 0.02, 0.865], ["La", 0.4085, 0.6877, 0.8622], ["N", 0.1207, 0.5734, 0.682], ["N", 0.5875, 0.4698, 0.8087], ["O", 0.0747, 0.3498, 0.7301], ["Si", 0.1825, 0.7282, 0.8035], ["O", 0.7046, 0.512, 0.9169], ["O", 0.1551, 0.0173, 0.8681], ["Si", 0.523, 0.8738, 0.7017], ["La", 0.239, 0.4643, 0.7962], ["O", 0.0109, 0.0045, 0.8103], ["O", 0.4851, 0.6558, 0.8139], ["La", 0.516, 0.79, 0.7687], ["O", 0.4973, 0.9898, 0.624], ["N", 0.5845, 0.5781, 0.7051], ["O", 0.7089, 0.389, 0.9626], ["O", 0.3181, 0.1805, 0.6228], ["La", 0.2173, 0.22, 0.7334], ["Si", 0.157, 0.0059, 0.9027], ["La", 0.9036, 0.4979, 0.7122], ["La", 0.6414, 0.4885, 0.8706], ["O", 0.0764, 0.431, 0.8922], ["N", 0.7214, 0.5933, 0.6215], ["O", 0.4498, 0.5311, 0.8891], ["O", 0.1441, 0.3408, 0.6236], ["O", 0.3336, 0.6502, 0.6208], ["N", 0.0605, 0.6663, 0.617], ["Si", 0.5586, 0.3055, 0.8052], ["La", 0.3296, 0.8475, 0.9361], ["O", 0.8607, 0.2309, 0.9623], ["O", 0.5743, 0.0174, 0.7684], ["N", 0.8392, 0.5236, 0.6682], ["N", 0.7008, 0.319, 0.6264], ["N", 0.8485, 0.687, 0.9603], ["Si", 0.6263, 0.641, 0.8122], ["La", 0.4935, 0.2486, 0.9338], ["O", 0.3984, 0.8109, 0.7246], ["O", 0.2251, 0.4281, 0.8432], ["O", 0.785, 0.8273, 0.6769], ["O", 0.6666, 0.8487, 0.9609], ["La", 0.7837, 0.1995, 0.7766], ["N", 0.8394, 0.0959, 0.865], ["La", 0.985, 0.4268, 0.6457], ["O", 0.6499, 0.8607, 0.8934], ["La", 0.9461, 0.7739, 0.65], ["O", 0.5004, 0.4684, 0.9611], ["O", 0.9838, 0.2439, 0.806], ["O", 0.8623, 0.5024, 0.8576], ["La", 0.9405, 0.8499, 0.7573], ["O", 0.4928, 0.2443, 0.7743], ["La", 0.7327, 0.0478, 0.936], ["La", 0.2738, 0.7745, 0.6525], ["O", 0.6432, 0.8094, 0.6195], ["O", 0.1945, 0.9277, 0.6587], ["La", 0.2669, 0.3061, 0.877], ["O", 0.9476, 0.5371, 0.9337], ["N", 0.918, 0.0623, 0.7616], ["O", 0.53, 0.0347, 0.9594], ["O", 0.6139, 0.0804, 0.896], ["La", 0.9007, 0.9265, 0.8576], ["La", 0.0467, 0.6453, 0.8893], ["La", 0.4879, 0.103, 0.7321], ["O", 0.0157, 0.9814, 0.9619], ["La", 0.1309, 0.1675, 0.653], ["O", 0.7175, 0.3241, 0.8076], ["La", 0.4671, 0.153, 0.6523], ["La", 0.7003, 0.9933, 0.6468], ["N", 0.7451, 0.7031, 0.8385], ["Si", 0.7069, 0.4616, 0.6439], ["O", 0.1328, 0.8208, 0.9632], ["O", 0.1967, 0.0107, 0.7526], ["O", 0.448, 0.1922, 0.8271], ["O", 0.2774, 0.7006, 0.7814]]}, "definitions": "The barrier for holes is the channel's valence edge less the insulator's, and that for electrons is the insulator's conduction edge less the channel's. By our own rule, the glass's valence edge passes over one filled level for every 20 anions, which in oxides usually puts it 0.2 to 0.7 eV under the highest, and with nitrogen can put it further. Its conduction edge passes over up to as many empty levels that are spread over fewer than ten atoms.", "run_times": ["r²SCAN and HSE06 on the channel's crystal (4 atoms): 11 s on 16 vCPUs (Intel Xeon).", "melt, quench and vibrations of the glass with PET-MAD, 6 runs (97 atoms): 1,858 to 2,041 s each on 4 vCPUs (AMD EPYC).", "r²SCAN relaxation of the glass in the DFT code, 6 runs (97 atoms): 302 to 927 s each on 16 vCPUs (Intel Xeon).", "levels of the glass in the DFT code, once with HSE06 and twice with dielectric-dependent PBE0, 6 runs (97 atoms): 361 to 512 s each on 16 vCPUs (Intel Xeon).", "melt and quench of the insulator on the channel with PET-MAD, 10 runs (283 atoms): 1,113 to 5,206 s each on 16 vCPUs (AMD EPYC).", "r²SCAN relaxation of the stack in the DFT code, 10 runs (373 atoms): 660 to 1,631 s each on 16 vCPUs (Intel Xeon)."]}